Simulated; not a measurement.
{"formula": "RhZr6Br15", "space_group": "Im-3m", "property": "band gap", "method": {"name": "HSE06, without phonons or spin–orbit coupling, but for the values that name the coupling", "program": "dft", "known_error": "In our tests on 13 compounds of Ru, Rh or Os without moments, to which it gave under 2.3 eV, HSE06's gap was always wider than the measured one, by 0.35 eV on average."}, "values": {"band_gap_eV": 1.57, "gap_type": "direct", "valence_top_at": "Γ", "conduction_bottom_at": "Γ", "least_direct_gap_eV": 1.57, "band_gap_with_spin_orbit_eV": 1.52}, "structure": {"cell": {"a": 10.757}, "sites": [["Rh", "2a", 0, 0, 0], ["Zr", "12e", 0.2387, 0, 0], ["Br", "6b", 0, 0.5, 0.5], ["Br", "24h", 0, 0.2502, 0.2502]], "relaxed_in": "r²SCAN+rVV10", "starting_structure": "a guess, made by putting other elements into another crystal's structure, and relaxing or resizing it with learned potentials"}, "ground_state": {"method": "r²SCAN+rVV10", "program": "dft", "energy_above_hull_meV_per_atom": 0, "band_gap_eV": 1.12, "magnetic_order": "none"}, "notes_on_the_results": {"notes": ["The gap with spin–orbit coupling is HSE06's, less the 0.05 eV that the coupling takes from the gap in r²SCAN on this structure."]}, "run_times": {"this_property": ["HSE06 single point with band energies (22 atoms, 3×3×3 k-mesh, bands at 3 k-points): 48 s on 16 vCPUs (Intel Xeon).", "r²SCAN single point, 2 runs (22 atoms): 5 s (3×3×3 k-mesh) and 20 s (4×4×4 k-mesh) on 4 vCPUs.", "r²SCAN single point with band energies (22 atoms, 3×3×3 k-mesh, bands at 22 k-points): 14 s on 16 vCPUs (Intel Xeon).", "r²SCAN single point with band energies (22 atoms, 3×3×3 k-mesh, bands at 2 k-points): 18 s on 4 vCPUs (Intel Xeon).", "r²SCAN+SOC single point with band energies (22 atoms, 3×3×3 k-mesh, with a search for the band edges over many further k-points): 16 s on 16 vCPUs (Intel Xeon).", "Together these used 24 vCPU-minutes.", "Of these, the runs added for a study of the band edges with spin–orbit coupling (methods run: r²SCAN, r²SCAN+SOC) used 11 vCPU-minutes.", "A calculation may also rest on runs that weren't added for it."]}}